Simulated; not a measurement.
{"formula": "C8H12CuN6O6", "space_group": "P-1", "property": "Bader charges", "method": {"name": "r²SCAN+rVV10, with Bader's analysis of the density", "program": "our DFT code", "known_error": "In our tests on over 100 crystals, our DFT code's and VASP's mean charges of an element differed by 0.01 e in the median, and by about 0.3 e at most, in perchlorates, where our DFT code's match a calculation with all the electrons."}, "notes": ["Sites are numbered by element in the order of the structure's list, and are given only where an element's atoms differ by 0.05 e or more.", "A Bader charge is not an oxidation state: in a salt it's usually smaller, and in an alloy it also counts how the atoms share the space.", "Our own script averages the atoms' charges, and gives any maximum of the density on a bond between two like atoms of a non-metal or metalloid to those atoms.", "The remaining notes are on the crystal's structure and ground state.", "Without a U, the gap in r²SCAN+rVV10 of a compound with moments on an open d shell can be several times too narrow.", "r²SCAN+rVV10 can choose the wrong magnetic order, or give one to a crystal that really has none."], "caution": "The crystal's structure or ground state is in some doubt; see the notes after the results.", "structure": {"cell": {"a": 5.032, "b": 6.765, "c": 9.776, "alpha": 75.54, "beta": 82.21, "gamma": 79.06}, "sites": [["Cu", "1a", 0, 0, 0], ["C", "2i", 0.0335, 0.4274, 0.293], ["C", "2i", 0.0546, 0.6271, 0.2095], ["C", "2i", 0.2199, 0.7619, 0.2418], ["C", "2i", 0.4876, 0.8125, 0.4069], ["O", "2i", 0.252, 0.388, 0.9326], ["O", "2i", 0.3534, 0.6779, 0.3552], ["O", "2i", 0.3784, 0.7963, 0.8757], ["N", "2i", 0.008, 0.2634, 0.3597], ["N", "2i", 0.0924, 0.2879, 0.8994], ["N", "2i", 0.2168, 0.9435, 0.1608], ["H", "2i", 0.3315, 0.0368, 0.1852], ["H", "2i", 0.3077, 0.6834, 0.8561], ["H", "2i", 0.3342, 0.9331, 0.4392], ["H", "2i", 0.3649, 0.1195, 0.675], ["H", "2i", 0.4129, 0.2865, 0.5028], ["H", "2i", 0.5041, 0.7284, 0.9484]], "relaxed_in": "r²SCAN+rVV10", "starting_structure": "a measured one from the Crystallography Open Database"}, "values": {"mean_charges_e": {"Cu": 1.14, "C": 0.86, "O": -1.0, "N": -0.99, "H": 0.33}, "charges_of_unlike_sites_e": {"C1": 0.95, "C2": 0.66, "C3": 1.45, "C4": 0.38, "O1": -0.6, "O2": -1.15, "O3": -1.23, "N1": -1.24, "N2": -0.41, "N3": -1.32, "H1": 0.48, "H2": 0.61, "H3": 0.1, "H4": 0.07, "H5": 0.09, "H6": 0.62}, "mean_basin_volumes_Å3": {"Cu": 10.2, "C": 8.2, "O": 15.6, "N": 15.7, "H": 4.1}}, "ground_state": {"method": "r²SCAN+rVV10", "program": "our DFT code", "energy_above_hull_meV_per_atom": 362, "magnetic_order": "ferromagnetic", "kind_of_order_is_decided_in_this_method": false}, "notes_on_the_results": {"notes": ["The remaining notes are on the crystal's structure and ground state.", "Its volume ends 5% smaller than in the measured structure from which it began. The calculation leaves out thermal and zero-point expansion.", "The magnetic order is undecided, since the lowest states are too close to rank with confidence.", "The gap depends on the order: in r²SCAN+rVV10 and on the same k-points, another state, with opposed spins and no net moment, has a gap that is 0.07 eV wider."]}, "run_times": {"this_property": ["Our DFT code, r²SCAN+rVV10 single point with Bader charges (33 atoms, 144 k-points, spin-polarised): 65 s on 16 vCPUs (AMD EPYC)."]}}